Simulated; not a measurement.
{"formula": "Ge", "space_group": "Fd-3m", "property": "point defect", "of": {"defect": "B on Ge's site"}, "method": {"name": "r²SCAN supercell at one k-point, searched from several starting structures in PBEsol, corrected for its size, and set against HSE06's band edges, with the energies of the states that are stable or nearly so from a larger supercell of 128 atoms", "program": "VASP 6.6.1, with our DFT code for the band edges and the permittivity, and pydefect 0.10.1 for the correction", "known_error": "Twenty-four acceptors' levels were 0.26 eV from measured ones on average, and mostly too deep; formation energies were 0.5 eV off for Schottky and Frenkel pairs, nearly all in halides, and a like calculation of neutral oxygen vacancies was 0.8 eV off; those tests had no larger supercell, with which 21 acceptors' error fell from 0.22 to 0.16 eV. This method failed a later check on impurities in Ge, which was that check's only host with a gap under 1 eV. It missed 7 of 21 measured levels, and we allowed at most a fifth. With each missed one put at a band edge, it was off by 24% of the gap on average, and a guess of mid-gap by 23%. That leaves out 9 more, which it hadn't settled or hadn't been run for."}, "notes": ["Only the nearest neighbours are listed, so longer bonds may be left out."], "caution": "The crystal's structure or ground state is in some doubt; see the notes after the results.", "values": {"host_band_gap_eV": 0.77, "stable_charges": [0, -1], "transition_levels": [{"charges": "0/-1", "above_valence_band_eV": 0.01, "below_conduction_band_eV": 0.75, "kind": "shallow acceptor"}], "formation_energy_with_fermi_level_at_valence_band_top_eV": {"0": 1.06, "-1": 1.07}, "formation_energy_with_fermi_level_in_mid_gap_eV": 0.69, "growth_for_these_energies": {"favours_the_defect": "most", "chemical_potentials_from_elements_at_0_K_eV": {"B": -0.02, "Ge": 0.0}, "in_equilibrium_with": ["solid GeB₃ (structure by analogy)"]}}, "measured": ["Measured on Ge (diamond, Fd-3m): defect level above the valence band 0.0104 eV (for B, acceptor).", "Measured on Ge (Fd-3m): defect level above the valence band 0.01 eV (for B, acceptor ionization energy).", "Measured on Ge (diamond, Fd-3m): defect level above the valence band 0.01 eV (for B, acceptor).", "Measured on Ge (Fd-3m): defect level above the valence band 0.0104 eV (for B, 300 K, acceptor).", "Measured on Ge (Fd-3m): defect level above the valence band 0.0104 eV (for B, acceptor, Ge site)."], "structure": {"origin_choice": 2, "cell": {"a": 5.673}, "sites": [["Ge", "8a", 0.125, 0.125, 0.125]], "relaxed_in": "r²SCAN", "starting_structure": "a measured one from the Crystallography Open Database"}, "ground_state": {"method": "r²SCAN", "program": "our DFT code", "energy_above_hull_meV_per_atom": 0, "magnetic_order": "none"}, "notes_on_the_results": {"notes": ["Charges from +1 to −1 were calculated, in a supercell of 54 atoms whose images lie 12.0 Å apart. There, at one mean-value k-point, away from Γ, VASP relaxed seven defect structures with PBEsol, and then, with r²SCAN, the best at each charge that the defect held. A relaxation stops, often at its first step in the second functional, once it is predicted to gain under 4 meV more in the first or 8 meV in the second, and that gain is counted. One that runs out of steps may have up to 50 meV left. The size correction (after Kumagai and Oba) uses a static permittivity of 17.5. Across a direct gap of only 0.37 eV that permittivity may be too large, and so the correction too small.", "Aligned by the mean electrostatic potential, HSE06's valence-band top lies 0.12 eV below r²SCAN's, and its conduction-band bottom 0.24 eV above r²SCAN's, whose gap is 0.41 eV with the supercell's settings. Unless it is said below, a deep level stays put while those edges move, so its depth changes by that edge's shift.", "With r²SCAN, VASP also relaxed the states that are stable or nearly so in a larger supercell, of 128 atoms whose images lie 16.0 Å apart, and corrected them likewise. That changed their energies by −0.07 eV at −1. The results include those changes, while the structures and any other state's energy are the first cell's. Counting from the valence-band top, the first cell alone gave (0/−1) shallow, about 0.012 eV from the valence-band top by a hydrogen-like model.", "The level (0/−1) is shallow: no deeper state of its hole was found by a search that began in PBEsol, and a hydrogen-like model with a calculated band mass of 0.27 free-electron masses binds it by roughly 0.012 eV.", "At a charge of −1, it has 4 Ge at 2.17 Å, where Ge had 4 Ge at 2.46 Å.", "These energies put the crystal 1 meV per atom above its competing phases of other formulas, which is within the functional's error, so it is taken as level with them, which narrows the chemical potentials' range or fixes them.", "The remaining notes are on the crystal's structure and ground state.", "In r²SCAN, a gap as narrow as this crystal's is often half the real one, or less."]}, "run_times": {"this_property": ["Our DFT code, r²SCAN single point (2 atoms, 6×6×6 k-mesh): 4 s on 4 vCPUs (Intel Xeon).", "Our DFT code, HSE06 single point with band energies (2 atoms, 7×7×7 k-mesh, bands at 3 k-points): 10 s on 16 vCPUs (AMD EPYC).", "Our DFT code, r²SCAN single point with band energies (2 atoms, 7×7×7 k-mesh, bands at 4 k-points): 5 s on 4 vCPUs (Intel Xeon).", "Our DFT code, r²SCAN DFPT Γ-point phonons, permittivity and Born charges with their ground state (2 atoms, 9×9×9 k-mesh, 9×9×9 k-mesh for the density and further k-points of its own for the field's response): 20 s on 4 vCPUs (Intel Xeon).", "pydefect, finite-size charge corrections, 7 runs: 2 to 3 s each on 4 vCPUs (AMD EPYC), summing to 16 s.", "Its runs, timed or not, include those on the perfect crystal, and any on an element, but not those behind its hull of competing phases."]}}